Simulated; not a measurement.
{"film": "amorphous Ga₂O₃", "defect": "an oxygen vacancy", "method": "Plane-wave PAW DFT in VASP 6.6.1, with the potentials In_d, Ga_d_GW, Zn, O and H, at 450 eV, in a periodic amorphous cell of about 72 metal atoms, made self-consistent at the one k-point (¼, ¼, ¼). Each run begins with a rough one in PBEsol, which in a charged cell gives a BRMIX warning, as it starts from neutral atoms. Every run is a single point at a structure that r²SCAN relaxed in our DFT code, in a cell that a learned potential had quenched. A defect's structure is a minimum from a search about one site. It needn't be the lowest there, nor its charge the stable one. The cell has one defect for about 100 O, and a uniform background cancels any charge. Its O are matched to the perfect film's by the least movement, which also names any vacant site, and a distance from the defect is from the nearest of that site and its H. r²SCAN and LAK are meta-GGAs, and HSE06 is a screened hybrid. A quadrupole coupling, as NMR sees it, is C_Q = eQV_zz/h, where V_zz is the largest principal value in size of the electric field gradient at the nucleus, with the atoms at rest and no spin. η is that tensor's asymmetry, from 0 to 1, and near 1 the sign of C_Q means little. Q is 2.85783 for ²H, −25.58 for ¹⁷O, 772 for ¹¹⁵In, 107 for ⁷¹Ga and 122 for ⁶⁷Zn, in mb (Pyykkö, Mol. Phys. 116, 1328, 2018), the last good to 8%. The cores are frozen, so their polarisation is left out. The atoms described are any H, any hydroxyl's O, the nearest metal to any H on metal and, where electrons are trapped, the nearby metal or pair of metals whose spheres gain most s electrons in r²SCAN. Beside an H, those must also match the metals that hold the electrons in our DFT code. If that leaves no O or no metal, the most changed one is added, which is that within 4 Å whose 1s level the defect moves most, up or down. In, Ga and Zn count as bonded to O within 2.65, 2.35 and 2.5 Å, and to H within 2.45, 2.2 and 2.25, and H to O within 1.3.", "film's_making": "The film is modelled by 8 cubic, periodic and stoichiometric cells of 180 atoms, with no surface and no hydrogen of their own. A learned potential cooled each from a melt, at 10 K/ps from 1,900 to 700 K, at no pressure. r²SCAN relaxed the cells to zero pressure, though a cube keeps a shear stress of about 1 GPa, and aged them: it put a vacancy (neutral, and +2) or a proton at each O, or a hydride beside each metal atom, relaxed, undid that and relaxed again, and kept any form that was over 0.04 eV lower with no O–O or metal–metal bond. A wider search can still find lower ones. A sputtered or ALD film isn't made so, and its structure may differ.", "known_errors": "Against PySCF's r²SCAN with all electrons in 11 small molecules, the gradients at In, Ga and Zn were on average 10 to 12% too small with the usual potentials, and 2 to 4% with semicore ones, which free the next s and p shells. With either they were about 4% too small at O, and 3% too large at H. In four cells of amorphous InGaZnO₄, semicore potentials raised In's by 10%, Ga's by 9% and Zn's by 4%. No value here is corrected for that. In five defects' cells with the usual potentials, a cutoff of 600 eV or four k-points moved an element's in r²SCAN by under 1% on average. No larger cell was tried, and no second code has repeated a film.", "lab_check": "Against seven measured couplings of Zn, Ga and O in crystalline oxides and hydroxides, r²SCAN's median miss was 20%, which misses our bar of 15%, LAK's 20% and HSE06's 18%. r²SCAN's were 20 to 26% too small at three Ga, 43% at the one Zn, and up to 17% too large at three O. With semicore potentials, which we tried afterwards, its median miss was 18%. We found none at In or H, or in a film.", "series": "Quadrupole couplings: oxygen vacancies in amorphous Ga₂O₃", "cell": {"name": "cell 8, site 129", "atoms_with_no_defect": "Ga72 O108", "side_Å": 12.96, "film's_density_g/cm³": 5.26}, "charge": "0", "metals_about_the_vacant_site_in_the_perfect_film": "Ga3", "atoms_within_4_Å_of_the_defect_or_described_below,_by_their_numbers_in_this_cell,_xyz_in_Å": "the vacant site: 0.00 0.00 0.00; Ga 38: 1.03 1.06 -0.65; Ga 16: 0.10 -1.39 -1.20; Ga 32: 0.07 -1.10 1.73; O 79: 0.82 -2.18 0.40; O 104: -0.64 0.56 2.37; O 99: -1.76 -1.13 -1.71; O 151: -1.45 2.43 0.36; O 140: 1.46 -0.92 -2.41; O 73: 0.50 1.68 -2.44; O 128: 2.85 0.71 -0.84; Ga 69: -2.18 1.36 1.72; O 112: 1.35 2.77 0.30; O 160: -3.10 0.26 0.61; Ga 43: -3.02 0.11 -1.26; O 134: 1.41 -0.88 2.95; O 126: -1.24 -2.34 2.19; Ga 0: -0.13 3.41 1.17; Ga 3: 0.87 1.16 3.40; O 101: -0.28 -3.15 -2.00; Ga 51: 3.30 -0.81 -1.96; Ga 50: 2.40 -3.15 0.37; Ga 46: 1.22 0.39 -3.78", "nuclei": [{"nucleus": "¹⁷O of atom 79", "is": "the most changed O within 4 Å", "neighbours_(and_how_many_O_each_metal_has)": "Ga at 1.86 Å (4 O), Ga at 1.87 Å (4 O), Ga at 1.92 Å (4 O)", "from_the_defect_Å": 2.36, "in_the_perfect_film": "Ga at 1.82 Å (4 O), Ga at 1.93 Å (5 O), Ga at 1.95 Å (5 O)", "moved_from_there_Å": 0.2, "in_the_perfect_film_in_r²SCAN": {"C_Q_MHz": 5.56, "η": 0.52}, "C_Q_MHz": {"r²SCAN": 6.51, "LAK": 6.09, "HSE06": 6.7}, "η": {"r²SCAN": 0.45, "LAK": 0.46, "HSE06": 0.44}}, {"nucleus": "⁷¹Ga of atom 38", "is": "a metal with a share of the trapped electrons", "neighbours": "O at 1.87, 1.96 and 1.98 Å; nearest metal Ga at 2.68 Å", "from_the_defect_Å": 1.61, "in_the_perfect_film": "O at 1.82, 1.85, 1.87 and 1.89 Å; nearest metal Ga at 3.05 Å", "moved_from_there_Å": 0.25, "s_electrons_gained_in_r²SCAN": 0.14, "in_the_perfect_film_in_r²SCAN": {"C_Q_MHz": 11.9, "η": 0.9}, "C_Q_MHz": {"r²SCAN": -20.5, "LAK": -21.7, "HSE06": -21.6}, "η": {"r²SCAN": 0.57, "LAK": 0.56, "HSE06": 0.55}}], "other_atoms_within_4_Å": {"columns": "the atom (and its neighbours), its distance from the defect in Å, C_Q in MHz in the perfect film in r²SCAN, the same here in r²SCAN, LAK and HSE06, and η here in r²SCAN", "rows": ["Ga 16 (4 O, was 5 O) 1.84 -10.9 -4.9 -4.9 -4.8 0.82", "Ga 32 (4 O, was 5 O) 2.05 -7.5 20.1 20.3 20.8 0.55", "O 104 (Ga3) 2.52 5.26 5.99 5.61 6.17 0.31", "O 99 (Ga3) 2.70 5.69 6.01 5.55 6.20 0.47", "O 151 (Ga3) 2.85 4.85 4.37 4.11 4.56 0.71", "O 140 (Ga3) 2.96 6.15 5.95 5.65 6.10 0.38", "O 73 (Ga3) 3.00 5.60 5.46 5.06 5.70 0.57", "O 128 (Ga3) 3.06 4.87 4.84 4.50 5.04 0.60", "Ga 69 (4 O) 3.09 18.5 17.7 17.9 18.5 0.88", "O 112 (Ga3) 3.10 4.58 4.37 4.04 4.58 0.48", "O 160 (Ga3) 3.17 -4.81 -4.75 -4.50 4.92 0.99", "Ga 43 (4 O) 3.27 18.1 18.1 18.2 18.6 0.86", "O 134 (Ga3) 3.39 5.19 5.13 4.76 5.33 0.64", "O 126 (Ga3) 3.44 6.38 6.20 5.75 6.44 0.33", "Ga 0 (4 O) 3.60 20.3 21.2 21.0 21.6 0.82", "Ga 3 (5 O) 3.69 -19.4 16.8 17.1 -17.5 0.99", "O 101 (Ga3) 3.74 5.86 5.86 5.40 6.11 0.69", "Ga 51 (6 O) 3.93 9.0 11.2 11.4 11.7 0.54", "Ga 50 (4 O) 3.98 18.8 -17.1 -17.0 -17.7 0.75", "Ga 46 (5 O) 3.99 29.7 29.2 29.3 30.0 0.82"]}, "run_times": ["r²SCAN ground state, with core levels and field gradients, in VASP, 2 runs (179 to 180 atoms): 576 to 736 s each on 16 vCPUs (AMD EPYC).", "LAK ground state, with core levels and field gradients, in VASP (179 atoms): 691 s on 16 vCPUs (Intel Xeon).", "HSE06 ground state, with core levels and field gradients, in VASP (179 atoms): 3,831 s on 16 vCPUs (Intel Xeon)."]}